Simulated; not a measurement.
{"formula": "Sr2Ni2Zn15", "space_group": "R-3m", "property": "relaxed structure and formation energy", "method": {"name": "r²SCAN", "program": "dft", "known_error": "On alloys and other crystals with few anions or none in our tests, it missed measured formation enthalpies by 0.05 eV per atom and volumes by 1.5% on average. Its competing phases and elements may have used any of our builds. Put on one zero, their energies agreed within 0.13 meV per atom in nine of ten, but about one magnetic run in fifty ended in another state."}, "notes": ["A learned potential took the relaxation's first steps, and DFT finished it. No distortion of lower symmetry was looked for, except any that an order of spins or orbitals brings, so the crystal may be unstable against one.", "The hull is built from a list of measured and predicted phases of these elements, in the same method. Most of those were relaxed by a learned potential and then loosely by DFT, which in a few left the potential's cell as it was.", "In our tests the cohesive energies of 22 transition metals missed by 0.4 eV per atom on average, and a compound carries its elements' errors in proportion.", "The states at the Fermi level are averaged over about 0.1 eV.", "A label such as Zn1 counts that element's sites, in the structure's order.", "The formation energy is relative to fcc Sr (ferromagnetic in r²SCAN, unlike the real metal; the moments lower that metal by about 8 meV per Sr atom), ferromagnetic fcc Ni and hcp Zn.", "Our list of phases has no other structure of this formula, so none was compared."], "values": {"formation_energy_eV_per_atom": -0.176, "energy_above_hull_meV_per_atom": 71, "cohesive_energy_eV_per_atom": 2.02, "band_gap_eV": 0.0, "states_at_fermi_level_per_eV_per_atom": 0.3, "unenhanced_sommerfeld_coefficient_mJ_per_K2_per_mol_of_atoms": 0.72, "density_g_per_cm3": 6.97, "volume_Å3_per_atom": 15.97, "magnetic_order": "none", "dimensions_of_bonding": 3, "is_polar": false, "nearest_neighbours_Å": {"Zn–Zn": 2.5, "Ni–Ni": 2.53, "Sr–Ni": 3.16}, "neighbours": {"Sr": "1 Ni at 3.16 Å and 18 Zn at 3.27 to 3.47 Å", "Ni": "1 Ni at 2.53 Å, 12 Zn (6 at 2.75 and 6 at 2.80 Å) and 1 Sr at 3.16 Å", "Zn1": "8 Zn (4 at 2.54 and 4 at 2.57 Å), 2 Ni at 2.75 Å and 2 Sr at 3.43 Å [icosahedron]", "Zn2": "8 Zn at 2.50 to 2.83 Å, 2 Ni at 2.80 Å and 2 Sr at 3.27 Å [distorted icosahedron]", "Zn3": "8 Zn (2 at 2.57, 4 at 2.66 and 2 at 2.83 Å), 1 Ni at 2.75 Å and 3 Sr (1 at 3.28, 1 at 3.29 and 1 at 3.47 Å) [distorted icosahedron]"}, "lowest_mixture_of_other_formulas": [{"formula": "SrZn5", "space_group": "Pnma", "share_of_atoms": 0.509, "formation_energy_eV_per_atom": -0.26, "structure_is_from": "the Materials Project"}, {"formula": "Sr4Zn51", "space_group": "R-3", "share_of_atoms": 0.28, "formation_energy_eV_per_atom": -0.219, "structure_is_from": "the Materials Project"}, {"formula": "NiZn", "space_group": "P4/mmm", "share_of_atoms": 0.21, "formation_energy_eV_per_atom": -0.254, "structure_is_from": "the Materials Project"}], "energy_above_that_mixture_meV_per_atom": 71}, "structure": {"cell": {"a": 8.984, "c": 13.02}, "sites": [["Sr", "6c", 0, 0, 0.3395], ["Ni", "6c", 0, 0, 0.0972], ["Zn", "9d", 0.5, 0, 0.5], ["Zn", "18f", 0.2786, 0, 0], ["Zn", "18h", 0.1632, 0.8368, 0.1783]], "relaxed_in": "r²SCAN", "before_relaxation": {"source": "a calculated one from the Alexandria database", "space_group": "R-3m", "cell": {"a": 9.098, "c": 13.287}, "sites": [["Sr", "6c", 0, 0, 0.3389], ["Ni", "6c", 0, 0, 0.0976], ["Zn", "9d", 0.5, 0, 0.5], ["Zn", "18f", 0.2793, 0, 0], ["Zn", "18h", 0.1633, 0.8367, 0.18]]}}, "notes_on_the_results": {"notes": ["No lower state came from starting with parallel or opposed spins."]}, "run_times": {"relaxation_and_ground_state": ["The learned potential PET-OMat, first guess at the structure, which DFT may not use (19 atoms): 9 s on 4 vCPUs (AMD EPYC).", "r²SCAN single point, 3 runs (19 atoms): from 12 s (112 k-points, light settings) to 15 s (32 k-points, spin-polarised) on 4 vCPUs (AMD EPYC), summing to 40 s.", "r²SCAN single point, 8 runs: from 9 s (19 atoms, 112 k-points, spin-polarised, light settings) to 43 s (38 atoms, 4×4×4 k-mesh, spin-polarised, light settings) on 16 vCPUs (Intel Xeon), summing to 3.0 min.", "r²SCAN relaxation, 2 runs (19 atoms): 9 s (112 k-points, 5 steps) and 24 s (400 k-points, 4 steps) on 16 vCPUs (Intel Xeon).", "r²SCAN single point with band energies (19 atoms, 175 k-points, bands at 98 k-points): 35 s on 16 vCPUs (Intel Xeon).", "Together these used 70 vCPU-minutes."]}}